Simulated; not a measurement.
{"series": "The Σ83 (735)[11-2] symmetric tilt boundary in fcc crystals", "what_changes": "the crystal", "about": "These values are gathered from the members' own records, and the series may have further members that aren't given here. A pair of members is compared in the methods that have both. The methods disagree on it if two put it in opposite orders, each by more than any stated margin, and it's otherwise too close to tell if one is within that margin. Signs are counted likewise. A percentage is null where the mean size is within the margin. Agreement between methods doesn't show that they're right.", "quantities": [{"quantity": "the boundary's energy, in J/m²", "methods_and_checks": [{"for": ["Ag", "Al", "Au", "Cu", "Rh"], "about": "DFT at 0 K in the DFT code, on the lowest form that a search with potentials found, but for any that was set aside. r²SCAN relaxed it, and PBEsol and RPBE are single points, scaled to their own bulk volumes. The parted faces keep the boundary's repeat, with no larger reconstruction, and may keep part of the boundary. This sort missed its lab check, of clean boundaries in metals. The median of three of our higher-energy boundaries stood for a polycrystal. The energies were measured hot, and ours are at 0 K. Works of separation are unchecked."}, {"for": ["Co", "Ni", "Pd", "Pt"], "about": "DFT at 0 K in the DFT code, on the lowest form that a search with potentials found, but for any that was set aside. The parted faces keep the boundary's repeat, with no larger reconstruction, and may keep part of the boundary. This sort missed its lab check, of clean boundaries in metals. The median of three of our higher-energy boundaries stood for a polycrystal. The energies were measured hot, and ours are at 0 K. Works of separation are unchecked."}], "members": [{"member": "Ag", "r²SCAN": 0.548, "PBEsol": 0.665, "RPBE": 0.432}, {"member": "Al", "r²SCAN": 0.665, "PBEsol": 0.578, "RPBE": 0.507}, {"member": "Au", "r²SCAN": 0.378, "PBEsol": 0.514, "RPBE": 0.306}, {"member": "Co"}, {"member": "Cu", "r²SCAN": 0.988, "PBEsol": 1.043, "RPBE": 0.806}, {"member": "Ni"}, {"member": "Pd"}, {"member": "Pt"}, {"member": "Rh", "r²SCAN": 1.398, "PBEsol": 1.573, "RPBE": 1.271}]}, {"quantity": "the work of separation, in J/m²", "methods_and_checks": [{"for": ["Ag", "Al", "Au", "Cu", "Rh"], "about": "DFT at 0 K in the DFT code, on the lowest form that a search with potentials found, but for any that was set aside. r²SCAN relaxed it, and PBEsol and RPBE are single points, scaled to their own bulk volumes. The parted faces keep the boundary's repeat, with no larger reconstruction, and may keep part of the boundary. This sort missed its lab check, of clean boundaries in metals. The median of three of our higher-energy boundaries stood for a polycrystal. The energies were measured hot, and ours are at 0 K. Works of separation are unchecked."}, {"for": ["Co", "Ni", "Pd", "Pt"], "about": "DFT at 0 K in the DFT code, on the lowest form that a search with potentials found, but for any that was set aside. The parted faces keep the boundary's repeat, with no larger reconstruction, and may keep part of the boundary. This sort missed its lab check, of clean boundaries in metals. The median of three of our higher-energy boundaries stood for a polycrystal. The energies were measured hot, and ours are at 0 K. Works of separation are unchecked."}], "members": [{"member": "Ag", "r²SCAN": 1.58, "PBEsol": 1.69, "RPBE": 0.88}, {"member": "Al", "r²SCAN": 1.51, "PBEsol": 1.68, "RPBE": 1.25}, {"member": "Au", "r²SCAN": 1.64, "PBEsol": 1.82, "RPBE": 0.93}, {"member": "Co"}, {"member": "Cu", "r²SCAN": 2.69, "PBEsol": 2.82, "RPBE": 1.85}, {"member": "Ni"}, {"member": "Pd"}, {"member": "Pt"}, {"member": "Rh", "r²SCAN": 3.85, "PBEsol": 4.14, "RPBE": 3.0}]}, {"quantity": "the excess volume, in Å³/Å²", "methods_and_checks": [{"for": ["Ag", "Al", "Au", "Cu", "Rh"], "about": "DFT at 0 K in the DFT code, on the lowest form that a search with potentials found, but for any that was set aside. r²SCAN relaxed it, and PBEsol and RPBE are single points, scaled to their own bulk volumes. The parted faces keep the boundary's repeat, with no larger reconstruction, and may keep part of the boundary. This sort missed its lab check, of clean boundaries in metals. The median of three of our higher-energy boundaries stood for a polycrystal. The energies were measured hot, and ours are at 0 K. Works of separation are unchecked."}, {"for": ["Co", "Ni", "Pd", "Pt"], "about": "DFT at 0 K in the DFT code, on the lowest form that a search with potentials found, but for any that was set aside. The parted faces keep the boundary's repeat, with no larger reconstruction, and may keep part of the boundary. This sort missed its lab check, of clean boundaries in metals. The median of three of our higher-energy boundaries stood for a polycrystal. The energies were measured hot, and ours are at 0 K. Works of separation are unchecked."}], "members": [{"member": "Ag", "r²SCAN": 0.33}, {"member": "Al", "r²SCAN": 0.46}, {"member": "Au", "r²SCAN": 0.35}, {"member": "Co"}, {"member": "Cu", "r²SCAN": 0.28}, {"member": "Ni"}, {"member": "Pd"}, {"member": "Pt"}, {"member": "Rh", "r²SCAN": 0.28}]}]}